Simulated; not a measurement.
{"formula": "GdPd2O4", "space_group": "I4_1/a", "property": "altermagnetism and spin splitting", "method": {"name": "r²SCAN", "program": "dft", "known_error": "Its classing of a given order agreed with a second analysis for all 137 antiferromagnets in our tests, so it is as sure as the calculated order and structure."}, "notes": ["These values belong to the calculated collinear order, which may well not be the real one, and another order would have others.", "The remaining notes are on the crystal's structure and ground state.", "Without a U, r²SCAN can turn an insulating oxide or halide with moments into a metal.", "r²SCAN can choose the wrong magnetic order in a metal."], "caution": "The crystal's structure or ground state is in some doubt; see the notes after the results.", "structure": {"origin_choice": 2, "cell": {"a": 5.789, "c": 10.089}, "sites": [["Gd", "4a", 0, 0.25, 0.125], ["Pd", "8d", 0, 0, 0.5], ["O", "16f", 0.1537, 0.0556, 0.3237]], "relaxed_in": "r²SCAN", "starting_structure": "a calculated one from the Materials Project"}, "values": {"is_altermagnet": false, "largest_spin_moment_within_a_sphere_μB": 6.88}, "ground_state": {"method": "r²SCAN", "program": "dft", "energy_above_hull_meV_per_atom": 0, "magnetic_order": "antiferromagnetic", "kind_of_order_is_decided_in_this_method": false}, "notes_on_the_results": {"notes": ["In the calculated order, spins are opposed in all of the Gd–Gd pairs at 3.84 Å. The real crystal's pattern can be another.", "It isn't an altermagnet, since an inversion takes one spin's atoms to the other's, which makes the two spins' bands the same at every k-point. None of the orders that were searched is one.", "The remaining notes are on the crystal's structure and ground state.", "The magnetic order is undecided, since the lowest states are too close to rank with confidence."]}}